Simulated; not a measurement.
{"formula": "Ca2Rh3P2", "space_group": "C2/m", "property": "Bader charges", "method": {"name": "r²SCAN, with Bader's analysis of the density", "program": "our DFT code", "known_error": "In our tests on over 100 crystals, our DFT code's and VASP's mean charges of an element differed by 0.01 e in the median, and by about 0.3 e at most, in perchlorates, where our DFT code's match a calculation with all the electrons."}, "notes": ["A Bader charge is not an oxidation state: in a salt it's usually smaller, and in an alloy it also counts how the atoms share the space.", "Our own script averages the atoms' charges, and gives any maximum of the density on a bond between two like atoms of a non-metal or metalloid to those atoms.", "Electrons between the atoms, as in an electride, count as an atom's unless the density has a maximum there."], "structure": {"cell": {"a": 10.427, "b": 3.685, "c": 7.013, "beta": 114.84}, "sites": [["Ca", "4i", 0.3691, 0, 0.2277], ["Rh", "2a", 0, 0, 0], ["Rh", "4i", 0.1429, 0, 0.4272], ["P", "4i", 0.3531, 0, 0.7681]], "relaxed_in": "r²SCAN", "starting_structure": "a calculated one from the Alexandria database"}, "values": {"mean_charges_e": {"Ca": 1.37, "Rh": -0.52, "P": -0.6}, "mean_basin_volumes_Å3": {"Ca": 13.2, "Rh": 20.0, "P": 18.0}}, "ground_state": {"method": "r²SCAN", "program": "our DFT code", "energy_above_hull_meV_per_atom": 103, "magnetic_order": "none"}, "run_times": {"this_property": ["Our DFT code, r²SCAN single point with Bader charges (7 atoms, 756 k-points): 14 s on 16 vCPUs (Intel Xeon)."]}}